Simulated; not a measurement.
{"material": "amorphous Co₆₄Fe₂₆B₁₀", "nominal_atomic_percent": {"B": 10.0, "Co": 64.0, "Fe": 26.0}, "how_its_cells_were_made": "The learned potential PET-OMat-S 1.0 cooled 4 melts of about 100 atoms (starting temperature 2600 to 2900 K) at 71 to 79 K/ps, with its pressure corrected to DFT's, to 45% of their starting temperature, and then to 300 K in a few ps. VASP, in r²SCAN at one k-point, with collinear spin from a ferromagnetic start, then relaxed each glass's atoms and volume at 0 K. So fast a quench leaves more disorder than a real glass has, and the composition may really crystallise or unmix.", "cell": "Number 2 of 4. One cell's values scatter about the glass's.", "atoms_in_the_cell": {"B": 10, "Co": 64, "Fe": 26}, "structure": {"method": "A learned potential's quench, relaxed in r²SCAN by VASP.", "cubic_cell_side_angstrom": 10.228, "positions_angstrom": {"B": [[2.98, 4.78, 4.77], [9.68, 2.03, 2.6], [6.81, 6.2, 5.66], [8.16, 2.7, 5.04], [1.45, 5.07, 1.14], [10.06, 0.49, 3.38], [8.12, 7.02, 1.83], [8.26, 4.34, 0.1], [6.39, 6.45, 8.75], [6.91, 9.91, 2.27]], "Co": [[0.52, 3.89, 6.46], [8.05, 0.6, 5.56], [7.15, 0.5, 7.76], [5.35, 5.57, 3.27], [1.47, 1.64, 6.24], [9.77, 8.13, 8.93], [6.51, 7.85, 2.75], [1.95, 4.82, 8.65], [2.82, 4.78, 2.67], [7.22, 5.14, 1.79], [6.99, 8.6, 8.72], [6.17, 1.92, 4.95], [7.43, 8.34, 5.57], [6.64, 5.01, 7.35], [1.0, 9.19, 2.57], [2.98, 9.39, 8.38], [3.22, 5.89, 0.25], [8.07, 2.36, 9.29], [6.87, 0.98, 0.64], [1.45, 2.6, 8.38], [9.72, 8.06, 1.12], [4.19, 7.23, 2.11], [4.62, 5.44, 5.77], [9.5, 1.67, 7.25], [9.66, 7.24, 5.57], [3.87, 3.44, 9.02], [5.32, 7.55, 4.7], [4.71, 2.0, 0.63], [9.14, 0.28, 1.53], [0.09, 6.03, 7.9], [6.38, 4.31, 9.63], [0.07, 9.95, 5.3], [8.77, 4.97, 5.83], [2.29, 3.33, 0.51], [1.79, 6.95, 2.1], [2.96, 8.39, 0.41], [1.17, 1.25, 1.74], [4.48, 3.47, 4.16], [0.67, 3.56, 2.36], [1.89, 0.68, 4.0], [8.7, 3.92, 3.49], [5.75, 2.05, 8.74], [1.54, 8.18, 4.64], [8.95, 9.29, 7.11], [0.03, 4.22, 10.01], [9.98, 2.12, 4.59], [5.8, 7.29, 7.01], [2.33, 7.15, 8.55], [0.72, 5.29, 4.19], [4.68, 7.79, 9.06], [3.74, 9.19, 4.04], [5.21, 9.23, 1.25], [2.55, 9.86, 6.11], [0.8, 6.56, 10.17], [10.03, 7.24, 3.29], [6.15, 9.82, 4.3], [3.16, 10.19, 1.91], [0.13, 1.81, 10.04], [5.24, 0.96, 2.74], [3.55, 1.36, 7.56], [0.89, 0.2, 8.09], [7.45, 2.77, 6.88], [8.45, 2.85, 1.32], [7.58, 8.7, 0.71]], "Fe": [[3.21, 2.31, 2.47], [0.98, 9.56, 0.11], [7.81, 1.32, 3.26], [8.34, 6.31, 9.82], [0.99, 8.29, 7.03], [7.99, 6.27, 3.88], [5.22, 9.71, 6.65], [1.89, 5.96, 6.27], [6.67, 4.25, 4.87], [3.56, 7.75, 6.5], [4.32, 5.57, 8.14], [3.17, 6.69, 4.15], [6.27, 3.05, 2.45], [8.58, 9.04, 3.48], [8.87, 0.04, 9.38], [5.07, 10.13, 9.33], [8.88, 4.2, 8.13], [1.91, 3.1, 4.41], [2.73, 1.1, 9.91], [9.61, 5.47, 1.75], [5.16, 3.15, 6.78], [5.92, 6.7, 0.54], [2.92, 3.68, 6.61], [3.91, 1.32, 5.09], [8.16, 6.88, 7.41], [4.69, 4.39, 1.19]]}}, "density": {"method": "The volume that VASP's r²SCAN gave after the learned potential's quench.", "known_error": "Against 31 measured amorphous metals it was 3% high on average, and its root-mean-square error in a change was 9%.", "g_per_cm3": 8.27}}